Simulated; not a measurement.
{"formula": "Ni3Sn2S2", "space_group": "R-3m", "property": "surface energy and work function", "of": {"face": "(0 0 0 1)", "termination": "half a plane of Sn, with S at 0.70 Å beneath it as cut"}, "method": {"name": "r²SCAN on a slab", "program": "dft", "known_error": "In our r²SCAN tests, work functions were 0.2 eV too low on average and up to 0.7 (37 faces of 16 crystals), and five elements' mean surface energies within 21% of measurement; compounds' are untested."}, "notes": ["The slab has no spin, so any moment that Ni would take up at the face is left out.", "The surface stress is rough: in our test on one face of a metal, it went from 0.8 to 1.9 N/m with the mesh and the thickness.", "The cut leaves half of one plane on each side, and a face that ends in a whole plane can have very different values.", "The slab is bare and stoichiometric. A learned potential (PET-OMat) chose its cut and starting positions, from which r²SCAN relaxed it. A reconstruction may have been missed, and no other thickness was tried.", "The values leave out spin–orbit coupling."], "values": {"surface_energy_J_per_m2": 0.48, "work_function_eV": 4.71, "tensile_surface_stress_averaged_over_directions_N_per_m": 1.3, "outer_atoms_move_out_from_slab_middle_A": {"Sn": -0.06}}, "structure": {"cell": {"a": 5.503, "c": 13.048}, "sites": [["Ni", "9d", 0.5, 0, 0.5], ["Sn", "3a", 0, 0, 0], ["Sn", "3b", 0, 0, 0.5], ["S", "6c", 0, 0, 0.2794]], "relaxed_in": "r²SCAN", "starting_structure": "a measured one from the Crystallography Open Database", "slab": {"atoms": 56, "thickness_A": 17.4, "surface_cell": {"a": 5.5, "b": 9.53, "gamma": 90.0}}}, "ground_state": {"method": "r²SCAN", "program": "dft", "energy_above_hull_meV_per_atom": 1, "magnetic_order": "none"}, "notes_on_the_results": {"notes": ["The cut breaks 11.4 Ni–Sn (2.69 Å) and 7.6 Sn–S (2.88 Å) bonds per nm², besides 11.4 Sn–S (3.25 Å) contacts, for the two new faces together.", "Another cut of this face gives 0.5 J/m², as the mean of its two sides."]}, "run_times": {"this_property": ["The learned potential PET-OMat, first guess at the structure, which DFT may not use (7 atoms): 9 s on 4 vCPUs (Intel Xeon).", "The learned potential PET-OMat, screening and relaxations of candidate slabs, 3 runs (at most 112 atoms): from 54 s (1 face) to 3.4 min (12 faces) on 16 vCPUs, summing to 5.2 min.", "r²SCAN relaxation in a fixed cell, 2 runs (cell with vacuum, 5 steps): 4 s (28 atoms, 49 k-points) and 6 s (56 atoms, 28 k-points) on one H100 GPU.", "r²SCAN relaxation in a fixed cell, 2 runs (cell with vacuum): 53 s (28 atoms, 49 k-points, 5 steps) and 85 s (56 atoms, 28 k-points, 6 steps) on 16 vCPUs (Intel Xeon).", "r²SCAN single point, 4 runs: from 48 s (7 atoms, 1,500 k-points) to 5.7 min (14 atoms, 900 k-points) on 4 vCPUs, summing to 13 min.", "r²SCAN single point, 4 runs: from 37 s (14 atoms, 900 k-points) to 1.9 min (56 atoms, 60 k-points, cell with vacuum) on 16 vCPUs, summing to 5.0 min.", "Together these used 4.2 vCPU-hours and 10 s of an H100.", "These runs were for 4 cuts of its faces together."]}}